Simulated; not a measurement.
{"material": "amorphous SiO₂/largely crystalline HfO₂ with an oxide layer of 50% Be and 50% Y", "family": "dipole layers between amorphous silica and largely crystalline hafnia", "design": {"dopant": "Be", "codopant": "Y", "share": 50}, "added_cations_1e14_per_cm2": {"Be": 3.63, "Y": 3.63}, "method": "Learned potentials made this structure. NEP89 quenched the two films, and PET-MAD relaxed them, and then, with every mass set to 25 u, melted the middle of the stack at 5000 K, held it at 3200 K for 4.5 ps, cooled it to 1400 K in 9 ps and then to 100 K, and relaxed it. r²SCAN at 500 eV (PAW, Γ point, dipole correction) then relaxed it for up to 12 steps, towards 0.12 eV/Å. Atoms tagged 0 stayed where the potentials put them, and those tagged 2 moved as one body. The undoped stacks' and crystalline oxides' values were calculated beforehand in the DFT code, with the same PAW files. A threshold shift is the vacuum step of a blank, which is the same stack with a layer of HfO₂, less this stack's.", "check_against_measurements": "This method missed its check: for six elements, differences between mean shifts were 0.32 V off, where 0.25 was allowed and predicting no change gives 0.44. That supports a large change's direction, and not its size. The other quantities are unchecked. No measured shift was compared for Be. Measured with Y alone, in other stacks: −0.14 V for 0.1 nm of its oxide, and −0.22 V for 0.7 nm (Zheng et al., IEEE Transactions on Electron Devices, 2022).", "limits": "There is no silicon channel, gate metal or fixed charge, and the layer was put at the interface by hand. The potentials have no explicit long-range electrostatics. PET-MAD's energies favour large dipoles more than r²SCAN's do, so it probably exaggerates differences between layers. The slab's free faces can set its gap. The melt's height is fixed by an assumed volume for each oxide, which the added thickness mostly repeats.", "note": "This is one small glass. Its step scatters from glass to glass by 0.6 to 1.2 V, depending on the layer, so only the mean of many is a prediction. A state's shares are as the DFT code divides it among the atoms, and another division would give other shares.", "zero_of_the_shifts": "The blank only adds HfO₂ to HfO₂, which should shift nothing, yet its vacuum step lies 0.26 ± 0.05 V from that of the stack with no layer, for an unknown cause. So the zero of these shifts is unsure by about that much, and those from the blank were mostly more negative than the measured ones. This layer's mean shift is negative from the blank and positive from the stack with no layer, so the calculation doesn't show which way it moves a threshold.", "threshold_shift_of_all_cells_V": {"mean": -0.148, "standard_error": 0.07, "cells": 128, "mean_from_the_stack_with_no_layer": 0.117}, "r2SCAN": {"vacuum_step_hafnia_less_silica_eV": -1.471, "slab_gap_eV": 4.455, "highest_filled_state_shares": {"Si": 0.0, "O": 0.95, "Hf": 0.05, "Be": 0.0, "Y": 0.0}, "lowest_empty_state_shares": {"Si": 0.0, "O": 0.39, "Hf": 0.6, "Be": 0.0, "Y": 0.0}, "threshold_shift_V": -0.073, "largest_force_left_eV_per_angstrom": 0.062, "dopants": {"Be": {"effective_coordination_number": 2.97, "oxygen_bond_angstrom": 1.533, "share_of_its_oxygens_on_Si": 0.36, "share_of_its_oxygens_on_Hf": 0.64}, "Y": {"effective_coordination_number": 5.13, "oxygen_bond_angstrom": 2.254, "share_of_its_oxygens_on_Si": 0.35, "share_of_its_oxygens_on_Hf": 0.75}}, "Si_O_Si_bridges": 42, "oxygens_on_one_Si": 12, "O_O_bonds": 0}, "structure_from_the_learned_potentials": {"cell_angstrom": [10.5, 10.5, 28.0], "elements": "Si O Si Si Si O O O O Si O O Si O O O O O Si O O Si O O Si Si O Si O Si O O O O Si O O Si O Si O O O Si Si O Si Si Si O Si O O O Si O O O O O O O O Si O O O O O Si O O Hf O Hf O O O O O O Hf O O O Hf Hf O Hf O O Hf Hf Hf O O Hf O Hf O O Hf Hf Hf O Hf O O O Hf O O Hf Hf Hf O O O O O O Hf O O Hf O O O O O O O O O O Hf O O Hf Hf O O O O O Be O Be O Y O O Y O Be O Be O O Y Y O", "tags": "000010011100010000011100110110011101101110000110110000111001101111001000221212122212212122222111211121122122221122122121122111222221111112111111111111111111111111", "positions_angstrom": [[8.664, 9.329, 6.177], [10.185, 8.838, 6.116], [7.684, 6.596, 6.03], [7.259, 2.282, 8.456], [5.456, 1.993, 13.113], [2.057, 10.131, 6.098], [5.978, 1.662, 7.662], [2.402, 5.994, 11.32], [4.726, 7.175, 11.864], [2.799, 2.374, 9.016], [9.453, 3.037, 5.183], [3.985, 9.291, 7.573], [4.941, 5.082, 6.203], [9.759, 9.867, 9.475], [10.035, 4.465, 7.432], [1.264, 8.725, 8.161], [8.048, 9.364, 7.697], [1.68, 3.224, 8.229], [7.469, 8.053, 8.496], [3.702, 9.397, 12.859], [3.545, 7.345, 9.422], [2.939, 8.674, 14.162], [6.226, 5.941, 5.686], [8.746, 0.332, 5.566], [5.236, 4.313, 9.092], [3.869, 6.433, 10.722], [8.416, 2.32, 7.34], [9.043, 0.54, 10.349], [4.202, 3.103, 9.146], [5.539, 1.998, 6.116], [4.389, 0.881, 5.846], [10.196, 6.05, 12.084], [0.53, 7.676, 10.375], [7.83, 1.327, 9.634], [3.386, 0.126, 6.887], [2.33, 2.069, 10.527], [0.475, 5.042, 9.834], [2.026, 5.938, 6.05], [8.505, 10.374, 11.706], [5.043, 9.63, 11.906], [6.751, 3.709, 9.07], [6.88, 1.986, 5.193], [7.811, 8.13, 5.428], [4.512, 8.522, 8.874], [0.859, 4.606, 8.346], [10.267, 1.542, 10.713], [7.964, 9.7, 13.051], [1.22, 8.806, 6.54], [1.254, 1.041, 11.165], [4.895, 5.218, 10.379], [9.922, 4.499, 5.803], [8.8, 5.603, 5.408], [1.813, 5.718, 7.651], [5.887, 7.891, 8.355], [0.823, 6.192, 10.916], [1.4, 1.114, 12.757], [6.482, 9.015, 12.62], [4.932, 5.23, 7.806], [3.539, 5.602, 5.584], [1.578, 10.069, 10.53], [8.841, 8.35, 13.452], [0.9, 5.006, 5.287], [4.835, 9.405, 10.283], [0.666, 9.082, 9.611], [7.86, 7.81, 10.036], [7.485, 5.458, 13.494], [4.967, 3.49, 5.892], [1.839, 7.519, 5.797], [1.352, 8.272, 14.145], [8.409, 1.913, 5.769], [7.998, 6.759, 7.644], [3.024, 1.074, 8.131], [6.08, 5.355, 21.291], [7.192, 3.605, 21.001], [1.77, 2.02, 17.565], [9.913, 0.102, 20.803], [2.621, 4.743, 15.514], [7.523, 1.856, 22.815], [0.627, 5.417, 19.132], [4.714, 1.852, 22.767], [9.912, 3.598, 20.799], [3.416, 0.102, 22.39], [8.134, 0.201, 14.269], [1.944, 0.101, 20.998], [7.194, 0.107, 21.001], [9.55, 3.476, 18.672], [0.829, 1.852, 21.28], [5.664, 5.54, 19.194], [0.83, 8.852, 21.283], [2.272, 8.853, 22.813], [2.271, 1.855, 22.806], [8.668, 3.602, 22.388], [0.83, 5.351, 21.281], [7.627, 1.209, 15.894], [8.734, 10.196, 16.811], [8.623, 8.666, 18.797], [6.081, 8.856, 21.289], [8.64, 1.747, 18.395], [9.823, 6.984, 18.597], [8.246, 3.026, 15.919], [4.664, 0.105, 20.807], [4.882, 0.098, 18.697], [1.636, 5.183, 17.231], [8.668, 0.104, 22.39], [7.525, 5.353, 22.817], [10.153, 7.647, 15.064], [9.966, 1.853, 22.759], [4.715, 5.354, 22.766], [1.942, 7.102, 20.999], [6.078, 1.855, 21.29], [3.723, 1.355, 17.638], [1.105, 0.03, 17.627], [3.417, 7.101, 22.391], [3.414, 3.602, 22.39], [9.784, 0.022, 18.599], [9.911, 7.101, 20.799], [4.714, 8.852, 22.763], [5.722, 7.352, 16.897], [2.271, 5.352, 22.812], [8.464, 7.454, 16.306], [5.851, 1.79, 19.205], [8.67, 7.102, 22.391], [7.524, 8.858, 22.817], [0.545, 1.91, 19.209], [4.662, 7.24, 18.653], [3.398, 9.076, 18.575], [4.663, 7.103, 20.806], [9.966, 5.35, 22.756], [4.663, 3.602, 20.808], [1.943, 3.604, 20.995], [9.966, 8.848, 22.759], [0.358, 3.53, 17.133], [0.672, 8.706, 19.161], [3.795, 7.29, 14.369], [9.92, 5.792, 14.692], [7.261, 8.734, 17.3], [8.7, 5.265, 18.107], [7.192, 7.106, 21.006], [4.344, 5.727, 15.707], [1.954, 2.676, 13.812], [5.995, 1.519, 14.62], [5.993, 8.854, 19.086], [0.52, 6.985, 16.918], [3.912, 2.311, 13.599], [2.761, 3.717, 18.157], [4.545, 6.591, 13.234], [6.255, 3.228, 12.564], [6.258, 4.589, 13.215], [4.99, 5.264, 13.816], [7.863, 5.112, 15.807], [3.232, 9.558, 15.447], [6.069, 10.492, 16.916], [4.914, 3.642, 18.485], [5.381, 0.734, 12.087], [10.382, 5.153, 13.357], [3.331, 6.293, 17.518], [1.872, 9.337, 18.349], [0.696, 3.943, 13.23], [2.0, 1.838, 15.584], [8.065, 6.882, 11.95], [4.093, 0.892, 15.522], [5.665, 4.47, 16.48]]}, "structure_after_r2SCAN": {"cell_angstrom": [10.5, 10.5, 28.0], "elements": "Si O Si Si Si O O O O Si O O Si O O O O O Si O O Si O O Si Si O Si O Si O O O O Si O O Si O Si O O O Si Si O Si Si Si O Si O O O Si O O O O O O O O Si O O O O O Si O O Hf O Hf O O O O O O Hf O O O Hf Hf O Hf O O Hf Hf Hf O O Hf O Hf O O Hf Hf Hf O Hf O O O Hf O O Hf Hf Hf O O O O O O Hf O O Hf O O O O O O O O O O Hf O O Hf Hf O O O O O Be O Be O Y O O Y O Be O Be O O Y Y O", "tags": "000010011100010000011100110110011101101110000110110000111001101111001000221212122212212122222111211121122122221122122121122111222221111112111111111111111111111111", "positions_angstrom": [[8.664, 9.329, 6.177], [10.185, 8.838, 6.116], [7.684, 6.596, 6.03], [7.259, 2.282, 8.456], [5.426, 2.002, 13.057], [2.057, 10.131, 6.098], [5.978, 1.662, 7.662], [2.362, 6.026, 11.297], [4.662, 7.303, 11.771], [2.8, 2.375, 9.012], [9.453, 3.037, 5.183], [3.985, 9.291, 7.573], [4.941, 5.082, 6.203], [9.768, 9.898, 9.413], [10.035, 4.465, 7.432], [1.264, 8.725, 8.161], [8.048, 9.364, 7.697], [1.68, 3.224, 8.229], [7.469, 8.053, 8.496], [3.713, 9.438, 12.979], [3.516, 7.347, 9.362], [2.832, 8.515, 14.11], [6.226, 5.941, 5.686], [8.746, 0.332, 5.566], [5.229, 4.322, 9.094], [3.818, 6.457, 10.671], [8.416, 2.32, 7.34], [9.049, 0.54, 10.317], [4.198, 3.114, 9.161], [5.539, 1.998, 6.116], [4.389, 0.881, 5.846], [10.111, 6.1, 12.043], [0.495, 7.698, 10.358], [7.82, 1.331, 9.637], [3.386, 0.126, 6.887], [2.321, 2.073, 10.515], [0.458, 5.052, 9.825], [2.026, 5.938, 6.05], [8.515, 10.29, 11.633], [5.011, 9.587, 11.899], [6.745, 3.713, 9.066], [6.88, 1.986, 5.193], [7.811, 8.13, 5.428], [4.512, 8.522, 8.874], [0.859, 4.606, 8.346], [10.262, 1.533, 10.706], [7.924, 9.77, 13.018], [1.22, 8.806, 6.54], [1.252, 1.034, 11.156], [4.878, 5.251, 10.374], [9.922, 4.499, 5.803], [8.8, 5.603, 5.408], [1.813, 5.718, 7.651], [5.887, 7.891, 8.355], [0.77, 6.217, 10.897], [1.434, 1.092, 12.731], [6.468, 9.0, 12.597], [4.932, 5.23, 7.806], [3.539, 5.602, 5.584], [1.581, 10.065, 10.514], [8.76, 8.417, 13.501], [0.9, 5.006, 5.287], [4.792, 9.425, 10.27], [0.658, 9.099, 9.594], [7.858, 7.84, 10.028], [7.204, 5.571, 13.398], [4.967, 3.49, 5.892], [1.839, 7.519, 5.797], [1.289, 8.039, 13.919], [8.409, 1.913, 5.769], [7.998, 6.759, 7.644], [3.024, 1.074, 8.131], [5.792, 5.121, 20.9], [6.904, 3.371, 20.609], [1.547, 1.779, 17.212], [9.625, -0.132, 20.412], [2.336, 4.472, 15.098], [7.234, 1.622, 22.423], [0.43, 5.244, 18.745], [4.426, 1.618, 22.375], [9.624, 3.364, 20.407], [3.128, -0.132, 21.998], [8.012, 0.4, 14.115], [1.656, -0.133, 20.606], [6.906, -0.127, 20.61], [9.17, 3.168, 18.095], [0.54, 1.618, 20.888], [5.417, 5.279, 18.811], [0.542, 8.618, 20.891], [1.984, 8.619, 22.421], [1.983, 1.621, 22.414], [8.38, 3.368, 21.996], [0.542, 5.117, 20.89], [7.447, 1.107, 15.896], [8.568, 9.906, 16.443], [8.376, 8.49, 18.556], [5.793, 8.622, 20.898], [8.293, 1.337, 18.007], [9.583, 6.799, 18.238], [8.03, 3.019, 16.194], [4.376, -0.129, 20.415], [4.614, -0.156, 18.309], [1.389, 4.96, 16.954], [8.379, -0.13, 21.998], [7.236, 5.119, 22.425], [10.087, 7.466, 14.879], [9.678, 1.619, 22.368], [4.426, 5.12, 22.374], [1.654, 6.868, 20.607], [5.79, 1.621, 20.899], [3.504, 1.134, 17.255], [0.924, -0.21, 17.258], [3.128, 6.867, 21.999], [3.126, 3.368, 21.998], [9.6, -0.252, 18.25], [9.623, 6.867, 20.408], [4.426, 8.618, 22.371], [5.694, 7.025, 16.574], [1.983, 5.118, 22.42], [8.44, 7.216, 16.238], [5.592, 1.542, 18.817], [8.382, 6.869, 21.999], [7.236, 8.625, 22.425], [0.189, 1.673, 18.778], [4.47, 6.978, 18.26], [3.172, 8.79, 18.234], [4.375, 6.869, 20.415], [9.678, 5.116, 22.364], [4.375, 3.368, 20.416], [1.655, 3.37, 20.603], [9.678, 8.614, 22.367], [0.152, 3.31, 16.743], [0.437, 8.494, 18.78], [3.774, 7.188, 14.259], [9.725, 5.615, 14.532], [7.079, 8.531, 17.026], [8.455, 5.093, 17.883], [6.904, 6.872, 20.615], [4.077, 5.403, 15.322], [1.899, 2.826, 13.643], [5.836, 1.566, 14.622], [5.745, 8.611, 18.712], [0.457, 6.844, 16.644], [3.857, 2.363, 13.393], [2.518, 3.49, 17.817], [4.51, 6.583, 13.076], [6.312, 3.173, 12.49], [6.112, 4.579, 12.982], [4.718, 5.122, 13.402], [7.542, 5.122, 15.718], [2.979, 9.324, 15.463], [5.903, 10.257, 16.614], [4.655, 3.372, 18.111], [5.37, 0.687, 12.098], [10.197, 5.028, 13.182], [3.152, 6.023, 17.104], [1.665, 9.06, 17.934], [0.456, 3.81, 12.913], [1.848, 1.705, 15.265], [7.982, 6.98, 11.942], [3.838, 0.672, 15.091], [5.408, 4.222, 16.113]]}, "run_times": ["melt and quench of 2 cells with the learned potential PET-MAD, 64 runs (162 atoms): 2,547 to 5,842 s each on 4 vCPUs (AMD EPYC, Intel Xeon).", "r²SCAN relaxation, 128 runs (162 atoms): 96 to 943 s each on 16 vCPUs (AMD EPYC, Intel Xeon).", "HSE06 single point, 4 runs (162 atoms): 410 to 901 s each on 16 vCPUs (AMD EPYC, Intel Xeon)."]}